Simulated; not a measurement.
{"formula": "YBiV2O8", "space_group": "I-4m2", "property": "pair of antisites", "of": {"defect": "Bi and Y on each other's sites", "charge": 0}, "method": {"name": "r²SCAN supercell, relaxed in a fixed cell", "program": "dft", "known_error": "It wasn't checked against measurement; in our tests larger cells changed it by up to 0.52 eV, and may change it by more where the two atoms aren't neighbours or leave their sites."}, "notes": ["Two nearby atoms of unlike elements, from among Bi, V and Y, were exchanged in a supercell of 72 atoms that repeats every 10.2 Å, and all atoms were relaxed in the fixed cell.", "Only the neutral defect was calculated, though in a crystal with a gap a charged one may cost less.", "An element's sites are numbered in the order in which the structure lists them.", "The values leave out spin–orbit coupling."], "caution": "Some of these results are doubtful; see the notes after them.", "structure": {"cell": {"a": 7.219, "c": 6.362}, "sites": [["Y", "2a", 0, 0, 0], ["Bi", "2c", 0, 0.5, 0.25], ["V", "2b", 0, 0, 0.5], ["V", "2d", 0, 0.5, 0.75], ["O", "8i", 0.1795, 0, 0.6749], ["O", "8i", 0.3148, 0, 0.0816]], "relaxed_in": "r²SCAN", "starting_structure": "a calculated one from the Materials Project"}, "values": {"energy_to_exchange_two_nearby_atoms_eV": -0.08}, "ground_state": {"method": "r²SCAN", "program": "dft", "energy_above_hull_meV_per_atom": 5, "magnetic_order": "none"}, "notes_on_the_results": {"notes": ["The cheapest pair is Bi–Y (3.94 Å), whose exchange takes −0.08 eV. Since that is below zero, the crystal is lower with some atoms exchanged than in this order.", "The mean distance to the atoms that were nearest to each site goes from 2.43 to 2.38 Å with Y on Bi's site (8 O, which end at 2.30 to 2.47 Å) and from 2.39 to 2.44 Å with Bi on Y's site (8 O).", "The crystal's gap in r²SCAN is 3.06 eV, and the swap leaves no level deep in it, and no free electrons or holes.", "A learned potential (PET-OMat) gave DFT its first guess, and found no other low minimum by pushing the atoms around this pair, leaving aside any in which it goes back. Further pairs were relaxed only with that potential, which puts Bi–V1 (3.94 Å), Bi–V2 (3.18 Å), V2–Y (3.94 Å) and V1–Y (3.18 Å) higher, though it can misrank them.", "The remaining notes are on the crystal's structure and ground state.", "Without spin–orbit coupling, a wide gap in r²SCAN of an oxide of Bi is typically within about 10% of the measured edge of absorption."]}, "run_times": {"this_property": ["The learned potential PET-OMat, relaxations of a supercell with an antisite pair (72 atoms, 5 defect positions): 2.8 min on 16 vCPUs (AMD EPYC).", "r²SCAN relaxation in a fixed cell, 2 runs (72 atoms, 9 k-points): 21 s (4 steps) and 21 s (6 steps) on 16 vCPUs (AMD EPYC).", "r²SCAN single point, 3 runs (72 atoms): from 17 s (16 k-points) to 21 s (9 k-points, spin-polarised) on 16 vCPUs (AMD EPYC), summing to 59 s.", "r²SCAN single point, 2 runs (12 atoms): 6 s (96 k-points) and 6 s (54 k-points) on 4 vCPUs (AMD EPYC).", "Together these used 72 vCPU-minutes.", "Its runs, timed or not, include those on the perfect crystal."]}}